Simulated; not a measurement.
{"material": "amorphous Si₅₆Al₂₉B₁₅ oxynitride with 50% N", "family": "silicate glasses and oxynitrides", "design": {"base": "Si", "second": "B", "second_percent": 15, "third": "Al", "third_percent": 29, "fourth": null, "fourth_percent": 0, "nitrogen": 50}, "nominal_atomic_percent": {"Al": 11.96, "B": 6.19, "N": 29.37, "O": 29.37, "Si": 23.1}, "method": "One cell of this glass, which learned potentials quenched from the melt and DFT then relaxed. One cell's values scatter about the glass's. Springs kept the hot anions from pairing. So fast a quench leaves more disorder than a real glass has, and the composition may really crystallise or unmix. VASP then calculated the cells in r²SCAN+rVV10 at one k-point, without spin. A cell counts as relaxed if no force is over 0.15 eV/Å. A learned potential proposes how the ions follow a strain or a field, and directions in which it slides are pinned. That can leave one cell's modulus a fifth too high. The moduli are Voigt's averages, an upper bound. Neighbours are counted within 1.32 times the cation's usual distance to its three nearest anions, and their means are over the cations. The mean bond length averages each kind of bond's median. The formation energy is from the elements' crystals and molecules, whose runs had their own cutoff and k-meshes, with no correction. The electrons' responses are plain r²SCAN's. The spectrum is of independent electrons on a finer mesh, with the empty bands raised by HSE06's shift. Tauc's line is fitted where α is 30,000 to 200,000 per cm, and no gap is given where it ends well below the cells' lowest transitions. The index is at 633 nm, from ε∞ in a finite field, with that spectrum's dispersion.", "check_against_measurements": {"summary": "Against measurements on dense films and bulk glasses of oxides and oxynitrides, this method's mean error, and its root-mean-square error in a change, were: density 1% low and 5% (45 cases); Young's modulus 18% low and 21% (29 cases); index 1% high and 3% (34 cases); dielectric constant κ 3% low and 37% (76 cases); Tauc gap 13% low and 23% (31 cases, and 1 with no value). Over amorphous materials of all sorts, they were 1% high and 2% for 50 bond lengths, and 1% high and 13% for 53 coordination numbers. No formation energy or thermal conductivity was compared.", "properties": {"density": {"bar": "met", "least_change_taken_as_resolved": "12%"}, "Young's modulus": {"bar": "missed, with an error in a change of 21% (23% among films), against a bar of 11% and 64% for predicting no change", "least_change_taken_as_resolved": "26%"}, "refractive index": {"bar": "missed, with an error in a change of 4.1% among films, against a bar of 3.5% and 19% for predicting no change", "least_change_taken_as_resolved": "7%"}, "dielectric constant κ": {"bar": "missed, with an error in a change of 37% (45% among films), against a bar of 15% and 90% for predicting no change", "least_change_taken_as_resolved": "45%"}, "Tauc gap": {"bar": "missed, with an error in a change of 23%, against a bar of 9% and 39% for predicting no change", "least_change_taken_as_resolved": "26%"}, "mean bond length": {"bar": "missed, with an error in a change of 2.7% among films, against a bar of 2% and 22% for predicting no change", "least_change_taken_as_resolved": "4%"}, "mean coordination number": {"bar": "missed, with an error in a change of 13% (15% among films), against a bar of 10% and 69% for predicting no change", "least_change_taken_as_resolved": "17%"}}}, "atoms_in_the_cell": {"Al": 12, "B": 6, "N": 30, "O": 30, "Si": 24}, "density_g_per_cm3": 2.881, "youngs_modulus_gpa": 169.994, "mean_coordination": 3.952, "mean_bond_length_angstrom": 1.716, "formation_energy_ev_per_atom": -1.971, "static_dielectric_constant": 7.444, "refractive_index": 1.817, "tauc_gap_ev": 5.44, "bulk_modulus_gpa": 122.579, "shear_modulus_gpa": 66.986, "electronic_dielectric_constant": 3.231, "hse06_gap_between_levels_at_gamma_ev": 4.81, "failures": [], "structure_from_the_learned_potential": {"cubic_cell_side_angstrom": 10.426, "positions_angstrom": {"Al": [[3.048, 0.671, 0.761], [9.731, 10.191, 4.587], [5.46, 6.593, 5.534], [9.814, 2.799, 5.143], [1.417, 2.804, 7.017], [3.336, 8.528, 5.645], [2.883, 10.318, 8.129], [7.029, 1.931, 5.469], [4.584, 8.531, 9.999], [5.721, 0.37, 1.827], [5.151, 4.617, 8.519], [1.212, 9.294, 0.246]], "B": [[2.267, 7.574, 8.953], [1.752, 0.075, 6.048], [9.429, 6.104, 7.926], [10.34, 5.478, 4.924], [4.674, 1.925, 4.031], [9.556, 0.13, 9.378]], "N": [[9.337, 10.176, 2.807], [3.998, 3.011, 4.741], [8.789, 9.008, 5.592], [2.011, 10.014, 1.831], [1.308, 4.775, 0.275], [7.577, 1.045, 1.454], [2.225, 9.338, 6.705], [5.03, 2.94, 7.635], [5.322, 8.614, 5.831], [4.542, 1.738, 2.572], [1.098, 0.146, 4.724], [8.247, 3.741, 0.334], [5.59, 1.031, 4.782], [6.41, 6.49, 1.799], [8.615, 1.508, 4.596], [1.251, 5.274, 4.464], [4.883, 0.141, 7.948], [1.213, 7.525, 9.911], [4.818, 5.387, 6.829], [4.977, 4.448, 1.682], [2.361, 3.693, 2.74], [2.63, 4.2, 6.416], [5.98, 9.323, 2.988], [9.374, 4.528, 5.326], [6.281, 5.362, 9.707], [9.706, 10.26, 7.931], [8.943, 1.459, 9.45], [8.31, 5.111, 7.9], [9.847, 9.781, 0.077], [3.317, 6.755, 5.21]], "O": [[3.594, 9.656, 4.207], [7.599, 8.723, 1.067], [5.584, 5.564, 4.165], [2.197, 6.311, 2.345], [9.17, 6.077, 10.218], [1.118, 2.765, 5.085], [2.554, 6.709, 7.909], [4.665, 10.16, 0.512], [1.616, 2.983, 8.724], [2.089, 0.297, 9.733], [3.142, 2.574, 0.498], [9.54, 2.623, 2.421], [7.35, 1.496, 7.233], [2.082, 1.174, 6.897], [10.132, 5.048, 2.231], [8.003, 7.568, 3.446], [3.682, 4.622, 9.451], [9.265, 7.447, 7.715], [4.294, 7.06, 0.412], [7.43, 6.446, 5.748], [3.083, 8.687, 9.109], [9.977, 6.802, 4.977], [9.917, 2.395, 6.93], [0.233, 5.603, 8.276], [6.336, 1.931, 9.673], [7.589, 4.284, 2.893], [1.584, 8.189, 3.892], [7.323, 9.325, 7.726], [5.439, 7.979, 8.575], [6.951, 3.673, 5.785]], "Si": [[8.722, 9.86, 1.291], [5.738, 9.128, 7.512], [0.394, 6.023, 9.872], [3.83, 3.209, 1.941], [5.294, 9.789, 4.457], [2.101, 6.663, 3.941], [7.942, 5.085, 9.64], [5.324, 5.854, 0.621], [6.887, 7.996, 2.354], [2.282, 3.778, 4.512], [3.116, 5.835, 6.694], [7.965, 4.852, 6.224], [4.326, 3.673, 6.296], [6.171, 5.117, 2.776], [8.534, 7.487, 4.938], [1.977, 9.736, 3.481], [8.828, 8.948, 7.28], [8.961, 1.396, 7.768], [1.37, 4.927, 1.987], [5.775, 1.555, 8.165], [7.762, 2.12, 0.038], [2.398, 3.752, 9.846], [8.889, 4.05, 1.919], [8.683, 1.314, 2.869]]}}, "structure_relaxed_by_dft": {"cubic_cell_side_angstrom": 10.42, "positions_angstrom": {"Al": [[3.049, 0.686, 0.748], [9.726, 10.183, 4.586], [5.477, 6.592, 5.544], [9.802, 2.799, 5.137], [1.407, 2.802, 7.009], [3.339, 8.517, 5.65], [2.884, 10.329, 8.123], [7.018, 1.934, 5.472], [4.568, 8.53, 10.005], [5.719, 0.366, 1.821], [5.138, 4.622, 8.514], [1.232, 9.292, 0.236]], "B": [[2.252, 7.572, 8.951], [1.757, 0.075, 6.043], [9.429, 6.097, 7.928], [10.338, 5.475, 4.919], [4.671, 1.92, 4.027], [9.568, 0.134, 9.371]], "N": [[9.339, 10.164, 2.805], [3.999, 3.011, 4.734], [8.771, 9.008, 5.59], [2.025, 10.022, 1.82], [1.298, 4.758, 0.284], [7.575, 1.04, 1.455], [2.232, 9.336, 6.703], [5.026, 2.944, 7.633], [5.323, 8.604, 5.83], [4.543, 1.731, 2.566], [1.102, 0.143, 4.721], [8.234, 3.742, 0.347], [5.587, 1.022, 4.779], [6.418, 6.48, 1.794], [8.602, 1.498, 4.594], [1.247, 5.264, 4.435], [4.881, 0.142, 7.941], [1.202, 7.513, 9.913], [4.81, 5.387, 6.823], [4.979, 4.445, 1.688], [2.361, 3.67, 2.736], [2.617, 4.202, 6.404], [5.974, 9.307, 2.98], [9.369, 4.532, 5.326], [6.275, 5.362, 9.695], [9.709, 10.254, 7.918], [8.938, 1.46, 9.447], [8.304, 5.108, 7.901], [9.86, 9.779, 0.075], [3.291, 6.754, 5.202]], "O": [[3.591, 9.63, 4.202], [7.595, 8.719, 1.051], [5.578, 5.579, 4.167], [2.212, 6.293, 2.337], [9.161, 6.078, 10.216], [1.109, 2.758, 5.078], [2.557, 6.721, 7.897], [4.667, 10.159, 0.501], [1.608, 2.987, 8.713], [2.085, 0.324, 9.715], [3.14, 2.575, 0.494], [9.543, 2.618, 2.425], [7.339, 1.486, 7.232], [2.094, 1.182, 6.893], [10.119, 5.053, 2.231], [8.011, 7.561, 3.435], [3.675, 4.624, 9.449], [9.269, 7.438, 7.709], [4.291, 7.058, 0.427], [7.429, 6.451, 5.749], [3.062, 8.695, 9.127], [9.979, 6.802, 4.979], [9.904, 2.392, 6.925], [0.24, 5.588, 8.279], [6.335, 1.937, 9.666], [7.578, 4.265, 2.908], [1.56, 8.184, 3.843], [7.325, 9.304, 7.743], [5.415, 7.976, 8.573], [6.948, 3.672, 5.782]], "Si": [[8.73, 9.847, 1.285], [5.74, 9.123, 7.514], [0.394, 6.009, 9.876], [3.833, 3.203, 1.944], [5.292, 9.772, 4.45], [2.089, 6.663, 3.927], [7.934, 5.082, 9.642], [5.321, 5.846, 0.621], [6.891, 7.987, 2.346], [2.281, 3.765, 4.503], [3.106, 5.836, 6.684], [7.963, 4.853, 6.226], [4.318, 3.675, 6.291], [6.169, 5.12, 2.781], [8.534, 7.488, 4.931], [1.977, 9.732, 3.467], [8.832, 8.938, 7.278], [8.953, 1.389, 7.77], [1.367, 4.91, 1.998], [5.767, 1.56, 8.163], [7.761, 2.121, 0.042], [2.388, 3.75, 9.84], [8.881, 4.047, 1.926], [8.684, 1.308, 2.868]]}}, "run_times": ["melt and quench on the learned potential PET-MAD-S 1.6 (with VASP's single points, to correct its pressure), 6 runs (97 to 102 atoms): 5,002 to 5,766 s each on 4 vCPUs (AMD EPYC).", "r²SCAN+rVV10 relaxation in VASP, 6 runs (97 to 102 atoms): 168 to 263 s each on 16 vCPUs (AMD EPYC, Intel Xeon).", "r²SCAN response to a field in VASP, 4 runs (99 to 102 atoms): 869 to 1,236 s each on 16 vCPUs (AMD EPYC).", "r²SCAN+rVV10 force constants in VASP, 4 runs (99 to 102 atoms): 405 to 731 s each on 16 vCPUs (AMD EPYC).", "r²SCAN+rVV10 elastic constants in VASP, 6 runs (97 to 102 atoms): 493 to 958 s each on 16 vCPUs (AMD EPYC).", "HSE06 levels in VASP, 4 runs (99 to 102 atoms): 78 to 123 s each on 16 vCPUs (AMD EPYC).", "r²SCAN optical spectrum in VASP, 4 runs (99 to 102 atoms): 383 to 590 s each on 16 vCPUs (AMD EPYC)."]}